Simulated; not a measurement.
{"series": "on several surfaces: first Ta(NMe₂)₅ binds at X–H and loses NMe₂ as HNMe₂; and in this step the grafted group loses NMe₂ as HNMe₂ to another X–H", "what_changes": "the surface", "about": "These values are gathered from the members' own records, and the series may have further members that aren't given here. A pair of members is compared in the methods that have both. The methods disagree on it if two put it in opposite orders, each by more than any stated margin, and it's otherwise too close to tell if one is within that margin. Signs are counted likewise. A percentage is null where the mean size is within the margin. Agreement between methods doesn't show that they're right.", "quantities": [{"quantity": "the barrier from the lowest earlier minimum on the surface to the saddle, in eV", "methods_and_checks": ["Plane-wave PAW DFT on slabs in the DFT code, with no zero-point terms. A learned potential proposed the structures, r²SCAN+rVV10 converged them, and any other method is a single point on those. This sort of step missed our check against measurements. Against 4 measured apparent activation energies, of silanes with silica's OH and of water with Al–CH₃, with zero-point terms added, r²SCAN+rVV10 was off by 0.27 eV on average (31% of their mean size), and too low in 2. On the same structures the error was 0.26 eV (30%) in HSE06-D3(BJ), 0.28 eV (33%) in rev-vdW-DF2, 0.48 eV (56%) in RPBE. Of 5 differences over 0.3 eV between those cases, r²SCAN+rVV10 had the right sign in 3, and was off by 0.45 eV (55%) on average. One reference was measured in supercritical CO₂, and one is our slope through two measured rates. No barrier of a metal precursor, or on a nitride, was checked. As a rough test of energies, one molecule's ligand exchanges in r²SCAN+rVV10 released this share of a whole cycle's measured heat, which includes the film's condensation: 72% for Al₂O₃. RPBE has no dispersion term, so can put a state that dispersion binds, as it does a large adsorbed molecule, far too high. The methods' agreement is therefore also counted without it."], "members": [{"member": "amorphous InGaZnO₄ with 6.9 OH per nm²", "note": "Its own record lists a doubt. It lies at whichever site of one amorphous patch its own search chose, so a difference from another member can be that of their sites.", "r²SCAN+rVV10": 0.96, "HSE06-D3(BJ)": 1.04, "rev-vdW-DF2": 0.96, "RPBE": 1.19, "ωB97M-V": 1.15}, {"member": "amorphous SiO₂ with 4.1 OH per nm²", "note": "Its own record lists a doubt. Its first exchange was kept to paired silanols, and so may be at another site than that exchange's own record has. It lies at whichever site of one amorphous patch its own search chose, so a difference from another member can be that of their sites. Its saddle is very loose, or another motion's.", "r²SCAN+rVV10": 0.3, "HSE06-D3(BJ)": 0.36, "rev-vdW-DF2": 0.3, "RPBE": 0.48, "ωB97M-V": 0.34}, {"member": "amorphous Ta₂O₅ with 4.7 OH per nm²", "note": "It lies at whichever site of one amorphous patch its own search chose, so a difference from another member can be that of their sites.", "r²SCAN+rVV10": 0.0, "HSE06-D3(BJ)": 0.01, "rev-vdW-DF2": 0.0, "RPBE": 0.01, "ωB97M-V": 0.02}, {"member": "hydroxylated hexagonal La₂O₃(0001), with 10.0 OH per nm²", "note": "Its own record lists a doubt. Its largest rise ends at a product far above its lowest.", "r²SCAN+rVV10": 0.28, "HSE06-D3(BJ)": 0.33, "rev-vdW-DF2": 0.3, "RPBE": 0.54, "ωB97M-V": 0.42}, {"member": "θ-TaN(0001), with a full layer of NH in the places of the next N", "note": "No path was found."}], "agreement": {"margin": 0.03, "all methods but RPBE": {"on_each_member's_sign": {"agree": 3, "disagree": 0, "too_close_to_tell": 1}, "on_each_pair's_order": {"agree": 5, "disagree": 0, "too_close_to_tell": 1}}, "all methods": {"on_each_member's_sign": {"agree": 3, "disagree": 0, "too_close_to_tell": 1}, "on_each_pair's_order": {"agree": 5, "disagree": 0, "too_close_to_tell": 1}}, "HSE06-D3(BJ) against r²SCAN+rVV10": {"on_each_member's_sign": {"agree": 3, "disagree": 0, "too_close_to_tell": 1}, "on_each_pair's_order": {"agree": 5, "disagree": 0, "too_close_to_tell": 1}, "mean_difference": 0.05, "mean_absolute_difference_as_percent_of_the_mean_size": 13.0, "mean_absolute_difference_in_changes_between_members_as_percent_of_their_mean_size": 7.6}, "rev-vdW-DF2 against r²SCAN+rVV10": {"on_each_member's_sign": {"agree": 3, "disagree": 0, "too_close_to_tell": 1}, "on_each_pair's_order": {"agree": 5, "disagree": 0, "too_close_to_tell": 1}, "mean_difference": 0.005, "mean_absolute_difference_as_percent_of_the_mean_size": 1.3, "mean_absolute_difference_in_changes_between_members_as_percent_of_their_mean_size": 2.1}, "ωB97M-V against r²SCAN+rVV10": {"on_each_member's_sign": {"agree": 3, "disagree": 0, "too_close_to_tell": 1}, "on_each_pair's_order": {"agree": 5, "disagree": 0, "too_close_to_tell": 1}, "mean_difference": 0.0975, "mean_absolute_difference_as_percent_of_the_mean_size": 25.3, "mean_absolute_difference_in_changes_between_members_as_percent_of_their_mean_size": 21.0}, "RPBE against r²SCAN+rVV10": {"on_each_member's_sign": {"agree": 3, "disagree": 0, "too_close_to_tell": 1}, "on_each_pair's_order": {"agree": 5, "disagree": 0, "too_close_to_tell": 1}, "mean_difference": 0.17, "mean_absolute_difference_as_percent_of_the_mean_size": 44.2, "mean_absolute_difference_in_changes_between_members_as_percent_of_their_mean_size": 27.6}}}, {"quantity": "the largest rise on the whole way from the reactants to the products, any desorption included, in eV", "methods_and_checks": ["Plane-wave PAW DFT on slabs in the DFT code, with no zero-point terms. A learned potential proposed the structures, r²SCAN+rVV10 converged them, and any other method is a single point on those. This sort of step missed our check against measurements. Against 4 measured apparent activation energies, of silanes with silica's OH and of water with Al–CH₃, with zero-point terms added, r²SCAN+rVV10 was off by 0.27 eV on average (31% of their mean size), and too low in 2. On the same structures the error was 0.26 eV (30%) in HSE06-D3(BJ), 0.28 eV (33%) in rev-vdW-DF2, 0.48 eV (56%) in RPBE. Of 5 differences over 0.3 eV between those cases, r²SCAN+rVV10 had the right sign in 3, and was off by 0.45 eV (55%) on average. One reference was measured in supercritical CO₂, and one is our slope through two measured rates. No barrier of a metal precursor, or on a nitride, was checked. As a rough test of energies, one molecule's ligand exchanges in r²SCAN+rVV10 released this share of a whole cycle's measured heat, which includes the film's condensation: 72% for Al₂O₃. RPBE has no dispersion term, so can put a state that dispersion binds, as it does a large adsorbed molecule, far too high. The methods' agreement is therefore also counted without it."], "members": [{"member": "amorphous InGaZnO₄ with 6.9 OH per nm²", "note": "Its own record lists a doubt. It lies at whichever site of one amorphous patch its own search chose, so a difference from another member can be that of their sites.", "r²SCAN+rVV10": 1.59, "HSE06-D3(BJ)": 1.48, "rev-vdW-DF2": 1.45, "RPBE": 1.19, "ωB97M-V": 1.74}, {"member": "amorphous SiO₂ with 4.1 OH per nm²", "note": "Its own record lists a doubt. Its first exchange was kept to paired silanols, and so may be at another site than that exchange's own record has. It lies at whichever site of one amorphous patch its own search chose, so a difference from another member can be that of their sites.", "r²SCAN+rVV10": 0.89, "HSE06-D3(BJ)": 0.8, "rev-vdW-DF2": 0.76, "RPBE": 0.48, "ωB97M-V": 0.96}, {"member": "amorphous Ta₂O₅ with 4.7 OH per nm²", "note": "It lies at whichever site of one amorphous patch its own search chose, so a difference from another member can be that of their sites.", "r²SCAN+rVV10": 1.13, "HSE06-D3(BJ)": 1.01, "rev-vdW-DF2": 0.93, "RPBE": 0.01, "ωB97M-V": 1.22}, {"member": "hydroxylated hexagonal La₂O₃(0001), with 10.0 OH per nm²", "note": "Its own record lists a doubt. Its largest rise ends at a product far above its lowest.", "r²SCAN+rVV10": 1.12, "HSE06-D3(BJ)": 1.09, "rev-vdW-DF2": 0.88, "RPBE": 0.54, "ωB97M-V": 1.33}, {"member": "θ-TaN(0001), with a full layer of NH in the places of the next N", "note": "No path was found."}], "agreement": {"margin": 0.03, "all methods but RPBE": {"on_each_member's_sign": {"agree": 4, "disagree": 0}, "on_each_pair's_order": {"agree": 5, "disagree": 1}}, "all methods": {"on_each_member's_sign": {"agree": 3, "disagree": 0, "too_close_to_tell": 1}, "on_each_pair's_order": {"agree": 4, "disagree": 2}}, "HSE06-D3(BJ) against r²SCAN+rVV10": {"on_each_member's_sign": {"agree": 4, "disagree": 0}, "on_each_pair's_order": {"agree": 5, "disagree": 0, "too_close_to_tell": 1}, "mean_difference": -0.0875, "mean_absolute_difference_as_percent_of_the_mean_size": 7.4, "mean_absolute_difference_in_changes_between_members_as_percent_of_their_mean_size": 13.7}, "rev-vdW-DF2 against r²SCAN+rVV10": {"on_each_member's_sign": {"agree": 4, "disagree": 0}, "on_each_pair's_order": {"agree": 5, "disagree": 0, "too_close_to_tell": 1}, "mean_difference": -0.178, "mean_absolute_difference_as_percent_of_the_mean_size": 15.0, "mean_absolute_difference_in_changes_between_members_as_percent_of_their_mean_size": 18.5}, "ωB97M-V against r²SCAN+rVV10": {"on_each_member's_sign": {"agree": 4, "disagree": 0}, "on_each_pair's_order": {"agree": 5, "disagree": 0, "too_close_to_tell": 1}, "mean_difference": 0.13, "mean_absolute_difference_as_percent_of_the_mean_size": 11.0, "mean_absolute_difference_in_changes_between_members_as_percent_of_their_mean_size": 22.7}, "RPBE against r²SCAN+rVV10": {"on_each_member's_sign": {"agree": 3, "disagree": 0, "too_close_to_tell": 1}, "on_each_pair's_order": {"agree": 4, "disagree": 1, "too_close_to_tell": 1}, "mean_difference": -0.628, "mean_absolute_difference_as_percent_of_the_mean_size": 53.1, "mean_absolute_difference_in_changes_between_members_as_percent_of_their_mean_size": 110.4}}}, {"quantity": "the reaction energy, in eV", "methods_and_checks": ["Plane-wave PAW DFT on slabs in the DFT code, with no zero-point terms. A learned potential proposed the structures, r²SCAN+rVV10 converged them, and any other method is a single point on those. This sort of step missed our check against measurements. Against 4 measured apparent activation energies, of silanes with silica's OH and of water with Al–CH₃, with zero-point terms added, r²SCAN+rVV10 was off by 0.27 eV on average (31% of their mean size), and too low in 2. On the same structures the error was 0.26 eV (30%) in HSE06-D3(BJ), 0.28 eV (33%) in rev-vdW-DF2, 0.48 eV (56%) in RPBE. Of 5 differences over 0.3 eV between those cases, r²SCAN+rVV10 had the right sign in 3, and was off by 0.45 eV (55%) on average. One reference was measured in supercritical CO₂, and one is our slope through two measured rates. No barrier of a metal precursor, or on a nitride, was checked. As a rough test of energies, one molecule's ligand exchanges in r²SCAN+rVV10 released this share of a whole cycle's measured heat, which includes the film's condensation: 72% for Al₂O₃. RPBE has no dispersion term, so can put a state that dispersion binds, as it does a large adsorbed molecule, far too high. The methods' agreement is therefore also counted without it."], "members": [{"member": "amorphous InGaZnO₄ with 6.9 OH per nm²", "note": "Its own record lists a doubt. It lies at whichever site of one amorphous patch its own search chose, so a difference from another member can be that of their sites.", "r²SCAN+rVV10": 1.59, "HSE06-D3(BJ)": 1.48, "rev-vdW-DF2": 1.45, "RPBE": 0.4, "ωB97M-V": 1.74}, {"member": "amorphous SiO₂ with 4.1 OH per nm²", "note": "Its own record lists a doubt. In RPBE another of its products lies lower. Its first exchange was kept to paired silanols, and so may be at another site than that exchange's own record has. It lies at whichever site of one amorphous patch its own search chose, so a difference from another member can be that of their sites.", "r²SCAN+rVV10": -0.04, "HSE06-D3(BJ)": -0.04, "rev-vdW-DF2": 0.01, "RPBE": -0.54, "ωB97M-V": -0.08}, {"member": "amorphous Ta₂O₅ with 4.7 OH per nm²", "note": "It lies at whichever site of one amorphous patch its own search chose, so a difference from another member can be that of their sites.", "r²SCAN+rVV10": -0.07, "HSE06-D3(BJ)": -0.16, "rev-vdW-DF2": -0.24, "RPBE": -1.56, "ωB97M-V": -0.08}, {"member": "hydroxylated hexagonal La₂O₃(0001), with 10.0 OH per nm²", "note": "Its own record lists a doubt. Its largest rise ends at a product far above its lowest.", "r²SCAN+rVV10": -0.46, "HSE06-D3(BJ)": -0.42, "rev-vdW-DF2": -0.46, "RPBE": -1.03, "ωB97M-V": -0.5}, {"member": "θ-TaN(0001), with a full layer of NH in the places of the next N", "note": "Its own record lists a doubt.", "r²SCAN+rVV10": -0.37, "rev-vdW-DF2": -0.45, "RPBE": -1.59}], "agreement": {"margin": 0.03, "all methods but RPBE": {"on_each_member's_sign": {"agree": 4, "disagree": 0, "too_close_to_tell": 1}, "on_each_pair's_order": {"agree": 8, "disagree": 0, "too_close_to_tell": 2}}, "all methods": {"on_each_member's_sign": {"agree": 4, "disagree": 0, "too_close_to_tell": 1}, "on_each_pair's_order": {"agree": 6, "disagree": 2, "too_close_to_tell": 2}}, "rev-vdW-DF2 against r²SCAN+rVV10": {"on_each_member's_sign": {"agree": 4, "disagree": 0, "too_close_to_tell": 1}, "on_each_pair's_order": {"agree": 8, "disagree": 0, "too_close_to_tell": 2}, "mean_difference": -0.068, "mean_absolute_difference_as_percent_of_the_mean_size": 17.4, "mean_absolute_difference_in_changes_between_members_as_percent_of_their_mean_size": 13.1}, "HSE06-D3(BJ) against r²SCAN+rVV10": {"on_each_member's_sign": {"agree": 4, "disagree": 0}, "on_each_pair's_order": {"agree": 5, "disagree": 0, "too_close_to_tell": 1}, "mean_difference": -0.04, "mean_absolute_difference_as_percent_of_the_mean_size": 11.1, "mean_absolute_difference_in_changes_between_members_as_percent_of_their_mean_size": 8.7}, "ωB97M-V against r²SCAN+rVV10": {"on_each_member's_sign": {"agree": 4, "disagree": 0}, "on_each_pair's_order": {"agree": 5, "disagree": 0, "too_close_to_tell": 1}, "mean_difference": 0.015, "mean_absolute_difference_as_percent_of_the_mean_size": 11.1, "mean_absolute_difference_in_changes_between_members_as_percent_of_their_mean_size": 9.7}, "RPBE against r²SCAN+rVV10": {"on_each_member's_sign": {"agree": 5, "disagree": 0}, "on_each_pair's_order": {"agree": 6, "disagree": 2, "too_close_to_tell": 2}, "mean_difference": -0.994, "mean_absolute_difference_as_percent_of_the_mean_size": 196.4, "mean_absolute_difference_in_changes_between_members_as_percent_of_their_mean_size": 59.4}}}]}